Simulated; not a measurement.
{"formula": "C32H28Cu2N4O12", "space_group": "P-1", "property": "relaxed structure and formation energy", "method": {"name": "r²SCAN+rVV10", "program": "dft", "known_error": "On molecular and organic crystals with hydrogen in our tests, none with a Hubbard U, it put 14 formation energies 0.1 eV per atom below their measured enthalpies, and made volumes 5% too small, on average. Its competing phases and elements may have used any of our builds. Put on one zero, their energies agreed within 0.13 meV per atom in nine of ten, but about one magnetic run in fifty ended in another state."}, "notes": ["The hull is built from a list of measured and predicted phases of these elements, in the same method. Most of those were relaxed by a learned potential and then loosely by DFT, which in a few left the potential's cell as it was.", "The formula unit of a net moment is CuC₁₆O₆N₂H₁₄.", "In our tests the cohesive energies of 22 transition metals missed by 0.4 eV per atom on average, and a compound carries its elements' errors in proportion.", "The formation energy leaves out zero-point energy, which matters with so much hydrogen.", "An organic compound can lie far above the hull and still keep, since its bonds change only over high barriers.", "The groups are judged by their atoms' distances, and leave out bonds to metals.", "A label such as N1 counts that element's sites, in the structure's order.", "The formation energy is relative to N₂ molecules, H₂ molecules, fcc Cu, graphite and O₂ molecules.", "Our list of phases has no other structure of this formula, so none was compared.", "r²SCAN binds monovalent Cu in oxides too weakly against divalent Cu and the metal, by about 0.1 eV for each Cu atom in our test against measurement. So it makes Cu₂O unstable against CuO and Cu, though the real one is stable.", "Without a U, the gap in r²SCAN+rVV10 of a compound with moments on an open d shell can be several times too narrow.", "r²SCAN+rVV10 can choose the wrong magnetic order, or give one to a crystal that really has none."], "caution": "Some of these results are doubtful; see the notes after them.", "values": {"formation_energy_eV_per_atom": -0.325, "energy_above_hull_meV_per_atom": 212, "cohesive_energy_eV_per_atom": 5.12, "band_gap_eV": 1.87, "gap_is_direct": false, "least_direct_gap_eV": 1.99, "density_g_per_cm3": 1.78, "volume_Å3_per_atom": 9.44, "magnetic_order": "ferromagnetic", "kind_of_order_is_decided_in_this_method": false, "net_moment_μB_per_formula_unit": 1.0, "covalent_groups_of_non_metals_per_formula_unit": {"C16H16N4O2": 1, "C8H4O4": 2, "H2O": 2}, "dimensions_of_bonding": 2, "is_polar": false, "nearest_neighbours_Å": {"H–O": 1.0, "H–C": 1.08, "C–O": 1.24, "N–C": 1.34, "C–C": 1.38, "Cu–O": 1.96}, "neighbours": {"N1": "3 C (1 at 1.34 and 2 at 1.46 Å)", "N2": "2 C at 1.34 Å (119° apart) and 1 Cu at 1.99 Å", "H1, H2, H3, H5, H6, H7, H8, H9, H11, H12, H13 and H14": "1 C at 1.08 to 1.09 Å", "H4 and H10": "1 O at 1.00 to 1.01 Å, facing 1 O at 1.56 to 1.62 Å (O–H···O 161 to 169°)", "Cu": "5 O (3 at 1.96 to 2.00 and 2 at 2.47 to 2.63 Å) and 1 N at 1.99 Å", "C1 and C4": "2 H at 1.09 Å (109 to 111° apart), 1 N at 1.46 Å and 1 C at 1.52 Å (N–C–C 109 to 110°)", "C2": "1 O at 1.24 Å, 1 N at 1.34 Å (O–C–N 123°) and 1 C at 1.50 Å", "C3 and C16": "2 O at 1.25 to 1.28 Å (123 to 126° apart) and 1 C at 1.50 to 1.51 Å", "C5, C6, C10, C11, C13 and C14": "1 H at 1.08 Å and 2 C at 1.38 to 1.40 Å (C–C–C 119 to 121°)", "C7, C8 and C15": "3 C at 1.39 to 1.51 Å", "C9 and C12": "1 H at 1.08 Å, 1 N at 1.34 Å and 1 C at 1.38 to 1.39 Å (N–C–C 122°)", "O1 and O6": "1 C at 1.24 to 1.25 Å and 1 Cu at 2.47 to 2.63 Å (C–O–Cu 77 to 112°)", "O2 and O5": "1 C at 1.28 Å and 1 Cu at 1.96 to 2.00 Å (C–O–Cu 105 to 127°)", "O3": "1 C at 1.25 Å", "O4": "2 H at 1.00 and 1.01 Å (108° apart) and 1 Cu at 1.96 Å"}, "shortest_distances_of_other_pairs_Å": {"Cu–C": 2.64}, "lowest_mixture_of_other_formulas": [{"formula": "(NH4)2CO3·H2O", "space_group": "Pnma", "share_of_atoms": 0.436, "formation_energy_eV_per_atom": -0.855, "structure_is_from": "OQMD"}, {"formula": "C", "share_of_atoms": 0.385}, {"formula": "H2O", "space_group": "R-3", "share_of_atoms": 0.154, "formation_energy_eV_per_atom": -1.067, "structure_is_from": "the Materials Project"}, {"formula": "Cu", "share_of_atoms": 0.026}], "energy_above_that_mixture_meV_per_atom": 212}, "structure": {"cell": {"a": 7.268, "b": 10.643, "c": 10.581, "alpha": 96.75, "beta": 103.03, "gamma": 109.28}, "sites": [["N", "2i", 0.0029, 0.1167, 0.451], ["N", "2i", 0.4658, 0.5395, 0.711], ["H", "2i", 0.0473, 0.0537, 0.6915], ["H", "2i", 0.0366, 0.3646, 0.2613], ["H", "2i", 0.0443, 0.956, 0.1054], ["H", "2i", 0.0665, 0.5019, 0.8752], ["H", "2i", 0.1963, 0.0762, 0.3465], ["H", "2i", 0.194, 0.867, 0.4385], ["H", "2i", 0.2392, 0.9954, 0.8202], ["H", "2i", 0.2506, 0.584, 0.5793], ["H", "2i", 0.2882, 0.0175, 0.5666], ["H", "2i", 0.3004, 0.6065, 0.9272], ["H", "2i", 0.3002, 0.492, 0.162], ["H", "2i", 0.3063, 0.1809, 0.1139], ["H", "2i", 0.3324, 0.7944, 0.8372], ["H", "2i", 0.5028, 0.2817, 0.5299], ["Cu", "2i", 0.2619, 0.4047, 0.7733], ["C", "2i", 0.0772, 0.0218, 0.3881], ["C", "2i", 0.0914, 0.2527, 0.4734], ["C", "2i", 0.0962, 0.7249, 0.1423], ["C", "2i", 0.1559, 0.9465, 0.4881], ["C", "2i", 0.1918, 0.3709, 0.2982], ["C", "2i", 0.2026, 0.9686, 0.1221], ["C", "2i", 0.2493, 0.3129, 0.4043], ["C", "2i", 0.2546, 0.855, 0.1373], ["C", "2i", 0.3382, 0.4431, 0.2428], ["C", "2i", 0.3487, 0.0941, 0.1292], ["C", "2i", 0.3961, 0.0055, 0.8341], ["C", "2i", 0.4105, 0.6, 0.6126], ["C", "2i", 0.4484, 0.8924, 0.8449], ["C", "2i", 0.4514, 0.325, 0.4474], ["C", "2i", 0.4569, 0.8666, 0.1543], ["C", "2i", 0.4722, 0.2514, 0.8443], ["O", "2i", 0.0419, 0.3317, 0.5419], ["O", "2i", 0.0551, 0.2637, 0.8223], ["O", "2i", 0.1237, 0.6162, 0.1152], ["O", "2i", 0.1875, 0.5534, 0.8458], ["O", "2i", 0.376, 0.2626, 0.7319], ["O", "2i", 0.4933, 0.326, 0.9507]], "relaxed_in": "r²SCAN+rVV10", "before_relaxation": {"source": "a measured one from the Crystallography Open Database", "space_group": "P-1", "cell": {"a": 7.281, "b": 10.703, "c": 10.833, "alpha": 95.67, "beta": 103.32, "gamma": 109.24}, "sites": [["N", "2i", 0.0047, 0.1175, 0.4521], ["N", "2i", 0.4653, 0.5379, 0.709], ["H", "2i", 0.0325, 0.0409, 0.682], ["H", "2i", 0.0542, 0.3611, 0.266], ["H", "2i", 0.0693, 0.9603, 0.1135], ["H", "2i", 0.096, 0.51, 0.879], ["H", "2i", 0.1897, 0.0734, 0.3561], ["H", "2i", 0.1926, 0.8763, 0.4452], ["H", "2i", 0.2575, 0.9981, 0.8252], ["H", "2i", 0.2735, 0.5907, 0.5816], ["H", "2i", 0.2766, 0.0084, 0.5562], ["H", "2i", 0.29, 0.597, 0.919], ["H", "2i", 0.299, 0.4826, 0.1748], ["H", "2i", 0.314, 0.169, 0.1211], ["H", "2i", 0.3458, 0.8089, 0.8393], ["H", "2i", 0.4937, 0.2848, 0.5172], ["Cu", "2i", 0.2609, 0.4028, 0.7724], ["C", "2i", 0.0784, 0.0232, 0.3909], ["C", "2i", 0.0915, 0.2528, 0.4727], ["C", "2i", 0.0992, 0.726, 0.1455], ["C", "2i", 0.1549, 0.946, 0.4888], ["C", "2i", 0.1918, 0.3712, 0.3002], ["C", "2i", 0.2068, 0.9687, 0.1268], ["C", "2i", 0.249, 0.3136, 0.4047], ["C", "2i", 0.2589, 0.856, 0.1407], ["C", "2i", 0.3392, 0.4438, 0.2467], ["C", "2i", 0.3519, 0.0931, 0.1319], ["C", "2i", 0.395, 0.007, 0.8374], ["C", "2i", 0.4111, 0.5991, 0.6111], ["C", "2i", 0.4473, 0.8945, 0.8471], ["C", "2i", 0.451, 0.3263, 0.4482], ["C", "2i", 0.4594, 0.8664, 0.1548], ["C", "2i", 0.4686, 0.2506, 0.8418], ["O", "2i", 0.0411, 0.3295, 0.538], ["O", "2i", 0.0448, 0.2625, 0.8128], ["O", "2i", 0.1201, 0.6184, 0.1123], ["O", "2i", 0.1954, 0.5501, 0.8497], ["O", "2i", 0.3739, 0.2623, 0.7314], ["O", "2i", 0.4888, 0.325, 0.9441]]}}, "measured": ["Measured at 173 K: a = 7.281 Å, b = 10.703 Å, c = 10.833 Å, α = 95.67°, β = 103.32° and γ = 109.24° (Wang et al., CrystEngComm, 2011; COD 7205479). The relaxed volume is 3.3% smaller. In the measured cell, the relaxed fractional coordinates put every atom but H within 0.11 Å of its measured place, and every H within 0.20 Å. A measured place of H is often rough, above all where it was found with X-rays, which hardly see H and put it too near the atom that it is bonded to."], "notes_on_the_results": {"notes": ["DFT reaches this structure both by itself and after a learned potential has taken the relaxation's first steps. No distortion of lower symmetry was looked for, except any that an order of spins or orbitals brings, so the crystal may be unstable against one.", "The lowest orders that were compared lie within 1 meV per magnetic atom of each other, so in this method the crystal would order only below about 10 K, if at all, unless other pairs of spins couple more strongly.", "The strongest bonds, judged by their lengths, form layers, and the shortest contact between those is H–O at 1.62 Å. Between atoms other than H it is O–O at 2.61 Å.", "The magnetic order is undecided, since the lowest states are too close to rank with confidence.", "The band gap runs from the top of the valence bands at the zone-boundary point k = (0, 0.5, −0.5) in the majority spin to the bottom of the conduction bands at the zone-boundary point k = (0.5, 0, 0) in the other. The least direct gap within one spin lies at a point near k = (0.13, 0.08, −0.23). Here k is in the reciprocal axes of the conventional cell."]}, "run_times": {"relaxation_and_ground_state": ["The learned potential PET-MAD, first guess at the structure, which DFT may not use (78 atoms): 76 s on 4 vCPUs (AMD EPYC).", "r²SCAN+rVV10 single point, 24 runs: from 7 s (78 atoms, 12 k-points, light settings) to 31 s (156 atoms, 6 k-points, spin-polarised, light settings) on 16 vCPUs (AMD EPYC), summing to 8.3 min.", "r²SCAN+rVV10 relaxation, 4 runs (78 atoms, spin-polarised): from 47 s (12 k-points, 11 steps) to 96 s (60 k-points, 2 steps) on 16 vCPUs (AMD EPYC), summing to 4.5 min.", "r²SCAN+rVV10 single point with band energies, 2 runs (78 atoms, 60 k-points, spin-polarised): 97 s (bands at 59 k-points) and 2.0 min (bands at 97 k-points) on 16 vCPUs (AMD EPYC).", "Together these used 4.5 vCPU-hours."]}}